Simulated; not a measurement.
{"material": "amorphous SiO₂/largely crystalline HfO₂ with an oxide layer of 75% W and 25% Mo", "family": "dipole layers between amorphous silica and largely crystalline hafnia", "design": {"dopant": "W", "codopant": "Mo", "share": 25}, "added_cations_1e14_per_cm2": {"Mo": 1.81, "W": 5.44}, "method": "Learned potentials made this structure. NEP89 quenched the two films, and PET-MAD relaxed them, and then, with every mass set to 25 u, melted the middle of the stack at 5000 K, held it at 3200 K for 4.5 ps, cooled it to 1400 K in 9 ps and then to 100 K, and relaxed it. r²SCAN at 500 eV (PAW, Γ point, dipole correction) then relaxed it for up to 12 steps, towards 0.12 eV/Å. Atoms tagged 0 stayed where the potentials put them, and those tagged 2 moved as one body. The undoped stacks' and crystalline oxides' values were calculated beforehand in the DFT code, with the same PAW files. A threshold shift is the vacuum step of a blank, which is the same stack with a layer of HfO₂, less this stack's.", "check_against_measurements": "This method missed its check: for six elements, differences between mean shifts were 0.32 V off, where 0.25 was allowed and predicting no change gives 0.44. That supports a large change's direction, and not its size. The other quantities are unchecked. No measured shift was compared for Mo. No measured shift was compared for W.", "limits": "There is no silicon channel, gate metal or fixed charge, and the layer was put at the interface by hand. The potentials have no explicit long-range electrostatics. PET-MAD's energies favour large dipoles more than r²SCAN's do, so it probably exaggerates differences between layers. The slab's free faces can set its gap. The melt's height is fixed by an assumed volume for each oxide, which the added thickness mostly repeats.", "note": "This is one small glass. Its step scatters from glass to glass by 0.6 to 1.2 V, depending on the layer, so only the mean of many is a prediction. A state's shares are as the DFT code divides it among the atoms, and another division would give other shares.", "zero_of_the_shifts": "The blank only adds HfO₂ to HfO₂, which should shift nothing, yet its vacuum step lies 0.26 ± 0.05 V from that of the stack with no layer, for an unknown cause. So the zero of these shifts is unsure by about that much, and those from the blank were mostly more negative than the measured ones. This layer's mean shift is negative from the blank and positive from the stack with no layer, so the calculation doesn't show which way it moves a threshold.", "threshold_shift_of_all_cells_V": {"mean": -0.197, "standard_error": 0.074, "cells": 125, "mean_from_the_stack_with_no_layer": 0.069}, "r2SCAN": {"vacuum_step_hafnia_less_silica_eV": -4.375, "slab_gap_eV": 0.21, "highest_filled_state_shares": {"O": 0.95, "Si": 0.05, "Hf": 0.0, "W": 0.0, "Mo": 0.0}, "lowest_empty_state_shares": {"O": 0.36, "Si": 0.0, "Hf": 0.06, "W": 0.59, "Mo": 0.0}, "threshold_shift_V": 1.99, "largest_force_left_eV_per_angstrom": 0.069, "dopants": {"Mo": {"effective_coordination_number": 3.97, "oxygen_bond_angstrom": 1.782, "share_of_its_oxygens_on_Si": 0.12, "share_of_its_oxygens_on_Hf": 0.38}, "W": {"effective_coordination_number": 4.38, "oxygen_bond_angstrom": 1.823, "share_of_its_oxygens_on_Si": 0.04, "share_of_its_oxygens_on_Hf": 0.65}}, "Si_O_Si_bridges": 47, "oxygens_on_one_Si": 3, "O_O_bonds": 0}, "structure_from_the_learned_potentials": {"cell_angstrom": [10.5, 10.5, 31.0], "elements": "O Si Si Si O O O Si O O O Si Si O Si O Si Si Si O Si O O Si O O O Si Si O O O O O Si O O Si O O Si O O O O Si O O Si O O O O Si O Si O O O Si Si O O Si O O O O O O O O Hf O O Hf O O O O Hf O O Hf Hf O Hf O O O Hf O Hf O O O O O Hf O Hf O O O Hf O O Hf O O Hf Hf O O Hf O O O O Hf Hf O O O O Hf O Hf O O Hf O O O Hf O O O Hf O Hf O O Hf O O W O W O O O O O O O O O W O W Mo O O W O W O O O O O O O Mo O", "tags": "11100011111001000110111001011001110001011000001100101011000001110010000121212211121221122211111221212111221211112122221122111122221211222222112111111111111111111111111111111111", "positions_angstrom": [[3.759, 3.164, 12.376], [4.569, 4.226, 11.474], [6.624, 7.03, 9.268], [1.159, 3.825, 6.084], [6.919, 7.622, 6.1], [6.469, 1.469, 6.322], [10.158, 4.228, 10.012], [10.252, 3.89, 11.651], [10.118, 10.378, 12.551], [7.749, 0.732, 11.316], [4.435, 7.95, 12.922], [8.874, 3.632, 6.41], [10.361, 4.846, 8.585], [3.106, 3.899, 16.521], [3.841, 4.795, 5.888], [1.033, 4.197, 7.671], [7.846, 0.888, 6.999], [7.14, 1.376, 9.926], [4.097, 0.345, 10.044], [4.77, 3.497, 5.489], [7.487, 4.344, 10.794], [9.967, 0.949, 10.144], [1.927, 1.22, 12.729], [8.081, 8.376, 6.984], [1.217, 0.791, 8.321], [8.68, 4.636, 11.819], [1.856, 8.238, 7.502], [3.774, 9.392, 12.836], [0.532, 10.447, 9.506], [8.982, 2.022, 6.703], [10.392, 9.069, 8.954], [6.145, 4.048, 11.668], [5.77, 7.633, 10.521], [6.604, 6.645, 12.799], [2.26, 1.358, 7.218], [3.602, 4.779, 7.487], [3.718, 9.927, 8.712], [9.325, 1.005, 11.642], [2.317, 4.683, 5.296], [7.577, 2.947, 9.928], [2.492, 2.356, 11.723], [7.567, 8.204, 8.543], [1.594, 2.268, 6.07], [10.159, 4.002, 5.458], [4.715, 6.122, 5.567], [6.066, 3.047, 6.372], [4.253, 5.77, 11.772], [5.55, 1.056, 9.867], [0.318, 7.854, 7.978], [0.245, 6.421, 8.751], [1.46, 9.951, 10.746], [8.157, 9.908, 6.443], [1.357, 3.392, 11.37], [4.162, 3.597, 8.43], [9.661, 2.443, 12.231], [5.285, 6.996, 11.95], [7.372, 3.883, 5.848], [3.384, 2.216, 8.031], [7.768, 0.681, 8.584], [3.17, 9.232, 7.335], [5.41, 7.195, 6.576], [4.101, 4.017, 9.94], [7.311, 5.663, 9.815], [1.232, 10.308, 12.331], [5.585, 6.609, 8.092], [2.811, 0.039, 6.442], [3.062, 1.533, 10.43], [9.612, 7.793, 6.857], [8.996, 4.578, 7.732], [4.389, 8.449, 6.644], [5.712, 3.369, 7.944], [4.168, 9.942, 11.38], [4.244, 10.478, 25.275], [10.101, 3.277, 20.082], [5.717, 10.479, 23.89], [5.875, 8.914, 20.312], [2.952, 8.735, 25.648], [8.237, 6.977, 23.696], [6.434, 8.402, 18.358], [1.841, 8.832, 21.964], [0.589, 8.893, 20.204], [8.24, 3.478, 23.697], [1.37, 6.966, 20.373], [4.245, 3.478, 25.278], [6.829, 5.231, 24.182], [7.202, 10.458, 20.153], [3.282, 10.47, 21.575], [5.712, 6.979, 23.888], [0.146, 1.728, 25.698], [0.145, 8.73, 25.701], [5.894, 1.679, 20.354], [1.704, 1.536, 21.985], [8.562, 3.487, 21.587], [7.169, 1.729, 22.047], [1.952, 5.175, 22.041], [2.991, 10.479, 23.69], [5.392, 8.727, 25.704], [8.285, 7.464, 16.542], [9.497, 3.478, 25.279], [4.555, 10.263, 13.985], [1.578, 5.233, 24.176], [4.653, 0.018, 20.05], [9.214, 7.339, 13.901], [1.562, 5.372, 18.47], [1.582, 1.73, 24.175], [0.461, 6.982, 23.886], [2.05, 3.28, 20.317], [6.832, 1.728, 24.184], [4.394, 8.646, 21.755], [5.818, 3.507, 16.578], [8.536, 10.494, 21.619], [0.822, 4.941, 20.335], [5.717, 3.479, 23.891], [7.167, 5.133, 22.016], [1.581, 8.731, 24.174], [0.466, 10.48, 23.885], [0.143, 5.23, 25.701], [5.39, 5.23, 25.704], [7.317, 3.365, 20.076], [3.52, 3.6, 21.624], [9.494, 6.979, 25.278], [8.243, 10.472, 23.698], [4.432, 5.482, 21.372], [7.355, 9.331, 13.776], [9.607, 5.402, 21.346], [8.366, 7.035, 21.609], [2.989, 3.481, 23.694], [9.499, 10.476, 25.277], [8.203, 5.231, 25.652], [8.206, 1.731, 25.653], [3.116, 7.061, 21.571], [2.949, 5.235, 25.647], [4.352, 1.732, 21.882], [9.732, 1.722, 21.817], [6.83, 8.729, 24.181], [2.985, 6.988, 23.692], [0.464, 3.481, 23.886], [2.953, 1.732, 25.647], [4.242, 6.981, 25.276], [5.393, 1.728, 25.704], [6.101, 5.0, 20.053], [8.476, 2.385, 16.878], [8.203, 8.728, 25.654], [7.202, 7.082, 14.58], [7.532, 5.554, 18.438], [6.113, 1.622, 18.319], [7.851, 7.294, 18.225], [0.265, 4.843, 12.988], [2.426, 6.982, 18.272], [6.772, 6.989, 20.359], [9.228, 7.716, 19.38], [0.352, 5.827, 15.636], [1.295, 8.366, 18.191], [7.22, 10.396, 16.516], [3.266, 6.675, 16.772], [1.039, 1.917, 18.492], [9.65, 8.702, 21.673], [4.966, 5.422, 18.316], [6.191, 10.013, 14.866], [8.173, 5.213, 14.87], [0.669, 1.667, 20.388], [9.811, 5.706, 14.296], [1.874, 0.056, 20.07], [1.23, 1.892, 15.645], [4.717, 4.868, 16.631], [9.97, 0.194, 19.992], [2.159, 2.284, 17.007], [3.703, 7.494, 19.493], [7.125, 8.799, 22.056], [5.822, 8.416, 15.6], [4.813, 3.396, 20.065], [6.228, 1.475, 14.998], [3.405, 1.117, 17.085], [5.512, 5.862, 15.406], [6.936, 1.725, 16.74], [2.175, 9.247, 13.123]]}, "structure_after_r2SCAN": {"cell_angstrom": [10.5, 10.5, 31.0], "elements": "O Si Si Si O O O Si O O O Si Si O Si O Si Si Si O Si O O Si O O O Si Si O O O O O Si O O Si O O Si O O O O Si O O Si O O O O Si O Si O O O Si Si O O Si O O O O O O O O Hf O O Hf O O O O Hf O O Hf Hf O Hf O O O Hf O Hf O O O O O Hf O Hf O O O Hf O O Hf O O Hf Hf O O Hf O O O O Hf Hf O O O O Hf O Hf O O Hf O O O Hf O O O Hf O Hf O O Hf O O W O W O O O O O O O O O W O W Mo O O W O W O O O O O O O Mo O", "tags": "11100011111001000110111001011001110001011000001100101011000001110010000121212211121221122211111221212111221211112122221122111122221211222222112111111111111111111111111111111111", "positions_angstrom": [[3.77, 3.16, 12.385], [4.586, 4.216, 11.474], [6.636, 7.022, 9.252], [1.159, 3.825, 6.084], [6.919, 7.622, 6.1], [6.469, 1.469, 6.322], [10.169, 4.216, 10.016], [10.256, 3.844, 11.632], [10.153, 10.36, 12.561], [7.773, 0.713, 11.312], [4.514, 7.955, 12.951], [8.874, 3.632, 6.41], [10.361, 4.846, 8.585], [3.244, 4.092, 16.502], [3.841, 4.795, 5.888], [1.033, 4.197, 7.671], [7.846, 0.888, 6.999], [7.157, 1.369, 9.922], [4.119, 0.336, 10.027], [4.77, 3.497, 5.489], [7.504, 4.34, 10.79], [10.004, 0.946, 10.159], [1.972, 1.19, 12.738], [8.081, 8.376, 6.984], [1.217, 0.791, 8.321], [8.697, 4.617, 11.838], [1.856, 8.238, 7.502], [3.812, 9.376, 12.818], [0.548, 10.435, 9.494], [8.982, 2.022, 6.703], [10.392, 9.069, 8.954], [6.163, 4.051, 11.674], [5.789, 7.618, 10.526], [6.662, 6.662, 12.802], [2.26, 1.358, 7.218], [3.602, 4.779, 7.487], [3.718, 9.927, 8.712], [9.349, 0.978, 11.639], [2.317, 4.683, 5.296], [7.597, 2.937, 9.945], [2.518, 2.335, 11.722], [7.567, 8.204, 8.543], [1.594, 2.268, 6.07], [10.159, 4.002, 5.458], [4.715, 6.122, 5.567], [6.066, 3.047, 6.372], [4.286, 5.76, 11.826], [5.567, 1.054, 9.883], [0.318, 7.854, 7.978], [0.245, 6.421, 8.751], [1.481, 9.933, 10.74], [8.157, 9.908, 6.443], [1.361, 3.346, 11.381], [4.162, 3.597, 8.43], [9.664, 2.414, 12.257], [5.322, 6.987, 11.947], [7.372, 3.883, 5.848], [3.384, 2.216, 8.031], [7.768, 0.681, 8.584], [3.17, 9.232, 7.335], [5.41, 7.195, 6.576], [4.107, 4.019, 9.95], [7.328, 5.664, 9.827], [1.267, 10.287, 12.317], [5.585, 6.609, 8.092], [2.811, 0.039, 6.442], [3.086, 1.516, 10.438], [9.612, 7.793, 6.857], [8.996, 4.578, 7.732], [4.389, 8.449, 6.644], [5.712, 3.369, 7.944], [4.198, 9.92, 11.37], [4.666, 10.705, 25.285], [10.44, 3.54, 20.133], [6.138, 10.706, 23.9], [6.216, 9.12, 20.304], [3.373, 8.962, 25.657], [8.658, 7.204, 23.705], [6.773, 8.633, 18.363], [2.234, 9.076, 21.994], [0.963, 9.126, 20.254], [8.662, 3.705, 23.706], [1.759, 7.209, 20.436], [4.666, 3.705, 25.287], [7.25, 5.458, 24.191], [7.564, 10.655, 20.168], [3.678, 10.7, 21.583], [6.133, 7.206, 23.897], [0.567, 1.955, 25.708], [0.566, 8.956, 25.71], [6.278, 1.894, 20.315], [2.144, 1.889, 21.997], [8.897, 3.744, 21.582], [7.572, 1.959, 22.042], [2.314, 5.366, 22.049], [3.413, 10.706, 23.699], [5.814, 8.954, 25.713], [8.603, 7.662, 16.545], [9.918, 3.705, 25.288], [4.607, 10.26, 13.979], [2.0, 5.46, 24.186], [5.012, 0.234, 20.051], [9.324, 7.343, 13.846], [1.902, 5.666, 18.488], [2.003, 1.957, 24.184], [0.882, 7.209, 23.895], [2.397, 3.516, 20.224], [7.253, 1.955, 24.193], [4.775, 8.876, 21.795], [5.979, 3.621, 16.596], [8.903, 10.702, 21.616], [1.181, 5.194, 20.338], [6.138, 3.706, 23.9], [7.544, 5.362, 22.042], [2.002, 8.958, 24.183], [0.887, 10.707, 23.894], [0.564, 5.457, 25.71], [5.811, 5.457, 25.713], [7.645, 3.623, 20.077], [3.837, 3.756, 21.595], [9.916, 7.206, 25.287], [8.664, 10.699, 23.707], [4.764, 5.661, 21.364], [7.395, 9.487, 13.624], [9.974, 5.644, 21.375], [8.706, 7.247, 21.58], [3.411, 3.708, 23.703], [9.921, 10.703, 25.286], [8.624, 5.458, 25.661], [8.627, 1.958, 25.662], [3.518, 7.278, 21.575], [3.371, 5.462, 25.656], [4.764, 1.939, 21.896], [10.131, 1.948, 21.833], [7.251, 8.956, 24.19], [3.406, 7.215, 23.701], [0.885, 3.708, 23.895], [3.374, 1.959, 25.656], [4.663, 7.208, 25.286], [5.814, 1.955, 25.713], [6.371, 5.218, 19.977], [8.649, 2.597, 16.557], [8.624, 8.955, 25.663], [7.343, 7.16, 14.497], [7.706, 5.771, 18.367], [6.53, 1.789, 18.307], [8.16, 7.495, 18.204], [0.298, 4.797, 12.988], [2.78, 7.268, 18.301], [7.063, 7.182, 20.387], [9.52, 7.848, 19.436], [0.409, 5.757, 15.606], [1.626, 8.641, 18.275], [7.514, 10.54, 16.36], [3.504, 7.048, 16.754], [1.232, 2.12, 18.514], [10.016, 8.91, 21.694], [5.116, 5.585, 18.316], [6.275, 10.111, 14.781], [8.207, 5.31, 14.888], [1.009, 1.913, 20.41], [9.872, 5.683, 14.264], [2.233, 0.321, 20.122], [1.354, 2.038, 15.661], [4.901, 4.976, 16.625], [10.329, 0.402, 20.03], [2.313, 2.47, 16.981], [4.089, 7.769, 19.536], [7.502, 9.017, 22.063], [6.053, 8.53, 15.595], [5.14, 3.573, 20.05], [6.203, 1.562, 15.014], [3.551, 1.299, 17.062], [5.637, 5.998, 15.412], [7.166, 1.812, 16.622], [2.218, 9.227, 13.12]]}, "run_times": ["melt and quench of 2 cells with the learned potential PET-MAD, 64 runs (176 atoms): 2,081 to 5,469 s each on 4 vCPUs (AMD EPYC, Intel Xeon).", "r²SCAN relaxation, 127 runs (176 atoms): 154 to 815 s each on 16 vCPUs (AMD EPYC, Intel Xeon).", "HSE06 single point, 4 runs (176 atoms): 682 to 804 s each on 16 vCPUs (AMD EPYC, Intel Xeon)."]}